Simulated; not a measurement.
{"formula": "SrCo(PO4)2", "space_group": "C2/m", "property": "altermagnetism and spin splitting", "method": {"name": "r²SCAN+U (U = 2.3 eV on Co)", "program": "dft", "known_error": "Its classing of a given order agreed with a second analysis for all 137 antiferromagnets in our tests, so it is as sure as the calculated order and structure."}, "notes": ["In the calculated order, spins are opposed in all of the Co–Co pairs at 4.61 Å and in none at 5.09 Å. The real crystal's pattern can be another.", "The remaining notes are on the crystal's structure and ground state.", "In our tests on oxides, the gap in r²SCAN with a U missed measured ones by 0.5 eV on average, and was about as often too wide as too narrow.", "r²SCAN+U can choose the wrong magnetic order, or give one to a crystal that really has none."], "structure": {"cell": {"a": 7.699, "b": 5.089, "c": 7.319, "beta": 94.97}, "sites": [["Sr", "2a", 0, 0, 0], ["Co", "2c", 0, 0, 0.5], ["P", "4i", 0.3721, 0, 0.7037], ["O", "4i", 0.2349, 0, 0.5371], ["O", "4i", 0.3105, 0, 0.894], ["O", "8j", 0.0133, 0.2505, 0.3114]], "relaxed_in": "r²SCAN+U (U = 2.3 eV on Co)", "starting_structure": "a calculated one from the Alexandria database"}, "values": {"is_altermagnet": false, "largest_spin_moment_within_a_sphere_μB": 0.77}, "ground_state": {"method": "r²SCAN+U", "program": "dft", "energy_above_hull_meV_per_atom": 88, "magnetic_order": "antiferromagnetic"}, "notes_on_the_results": {"notes": ["It isn't an altermagnet, since a translation takes one spin's atoms to the other's, which makes the two spins' bands the same at every k-point. None of the orders that were searched is one."]}}